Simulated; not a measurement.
{"material": "LaScO₃/Ba₀.₅Pb₀.₅ZrO₃ on Ba₀.₅Pb₀.₅ZrO₃(001)", "family": "junctions of perovskite oxides", "design": {"substrate": "Ba0.5Pb0.5ZrO3", "face": "001", "first": "LaScO3", "second": "Ba0.5Pb0.5ZrO3"}, "junction": "LaScO₃/Ba₀.₅Pb₀.₅ZrO₃ on Ba₀.₅Pb₀.₅ZrO₃(001)", "structure": "perovskite", "substrate": "Ba₀.₅Pb₀.₅ZrO₃", "face": "(001)", "method": {"program": "dft", "version": "0.2.0 for most permittivities and relaxations of superlattices", "settings": "PAW at 520 eV. Each layer is relaxed in r²SCAN as a strained bulk crystal. Its band edges are those of a dielectric-dependent hybrid, which is PBE0 with its share of exact exchange set once to the inverse of the layer's electronic permittivity in r²SCAN. r²SCAN adds the shifts from a finer k-mesh and from spin–orbit coupling. The potentials at the atoms of an r²SCAN superlattice line up the two layers, whose middles are held while the interfaces relax, and the barriers are the mean of its two interfaces'."}, "check_against_measurements": {"summary": "The barrier for holes was compared with five measured junctions (Schafranek et al., 2011; Treske et al., 2015; Baniecki et al., 2017; Kim et al., 2019; Hoffmann et al., 2026), which are too few for a verdict. Two of the five are photoemission values that their authors think 0.3 and 0.4 eV too small, and two more junctions were left out since laboratories disagree. Its mean error was 0.58 eV in a value, more than the measured values' mean size of 0.34 eV, and 0.43 eV in a change between two junctions, which beats predicting no change (0.73 eV) only through one of the five. Two barriers calculated as 1.1 eV were measured as 0.16 and 0.30 eV, and one calculated as −0.54 eV as 0.15 eV. HSE06, which hadn't been chosen beforehand, did better on the same five, with 0.37 eV in a value and 0.16 eV in a change. The barrier for electrons did worse than predicting no change, with a mean error of 1.2 eV on six junctions, whose values were derived from valence offsets and gaps, or from tunnelling fits that their authors call underestimates (Kim et al., 2017 and 2019; Cho et al., 2021). Alloys and the gaps are unchecked.", "properties": {"barrier for holes": {"bar": "missed, with too few cases, an error in a change of 0.43 eV, against a bar of 0.35 and 0.73 for predicting no change, and an error in a value of 0.58 eV, against a bar of 0.17", "least_change_taken_as_resolved": "0.75 eV"}}, "failed": {"barrier for electrons": "an error in a change of 0.83 eV, against a bar of 0.13 and 0.27 for predicting no change"}}, "warnings": "An alloy is one small ordered cell, the interfaces are undoped, and the atoms don't vibrate. Whether a layer could be grown, or would relax its strain, separate or take another structure, is untested. Each bulk layer keeps a centre of inversion, so a ferroelectric is calculated unpolarised. The superlattice's free planes can polarise. In five junctions with a titanate, barring their moves in the plane changed the r²SCAN line-up by up to 0.05 eV. Relaxed in the DFT code's r²SCAN, eleven alloys' lattice constants lay from 0.1% below to 0.8% above the interpolated ones, so an alloy's strains can be out by that much. Two B cations in equal amounts are in rock-salt order, whose gap may be far from a random alloy's. The layers share an AO plane at one interface and a BO₂ plane at the other, and the barriers are the mean of the two. Those planes leave no charge even where the cations' valences differ, so any electron gas is left out.", "definitions": "The barrier for electrons is the second layer's conduction edge less the first's, and that for holes is the first's valence edge less the second's. Of the four methods, the last is the result, and the only one that the check against measurements speaks of. The substrate only sets the lattice in the plane. Strain is positive under tension, against a lattice that in an alloy is interpolated linearly between calculated ones.", "barriers_from_the_first_layer_into_the_second_eV": {"r²SCAN": {"electrons": -0.656, "holes": -0.082}, "HSE06": {"electrons": -1.033, "holes": -0.287}, "dielectric-dependent hybrid": {"electrons": -1.063, "holes": -0.369}, "that hybrid with spin–orbit coupling": {"electrons": -1.203, "holes": -0.363}}, "calculated_alignment": "straddling (type I)", "layers": [{"material": "LaScO₃", "is_an_ordered_model_of_an_alloy": false, "strains_along_the_cell_vectors_in_the_plane_percent": [2.84, 2.84], "principal_strains_in_the_plane_percent": [2.84, 2.84], "strain_along_the_growth_percent": -2.21, "mean_bonds_A": {"Sc–O": 2.134}, "mean_B_O_B_angles_degrees": {"in the plane": 149.8, "across the plane": 144.2}, "electronic_permittivity_r2scan": 4.63, "share_of_exact_exchange": 0.216, "orbitals_of_the_edges_r2scan": {"valence": {"O 2p": 0.976, "La 5p": 0.006, "La 5d": 0.008, "La 4f": 0.005}, "conduction": {"O 2p": 0.019, "Sc 3d": 0.63, "La 5d": 0.094, "La 4f": 0.256}}, "gap_eV": {"r²SCAN": 4.229, "HSE06": 5.557, "dielectric-dependent hybrid": 5.955, "that hybrid with spin–orbit coupling": 5.953}, "structure_before_relaxing_A": {"symbols": ["O", "O", "O", "O", "O", "O", "O", "O", "O", "O", "O", "O", "Sc", "Sc", "Sc", "Sc", "La", "La", "La", "La"], "cell": [[5.896, 0.0, 0.0], [0.0, 5.896, 0.0], [0.0, 0.0, 7.971772]], "positions": [[1.3266, 1.6214, -0.199311], [4.2746, 1.3266, 0.199311], [1.6214, 4.5694, -0.199311], [4.5694, 4.2746, 0.199311], [0.294775, 0.0, 1.992943], [2.653225, 2.948, 1.992943], [1.3266, 1.6214, 4.185197], [4.2746, 1.3266, 3.786575], [1.6214, 4.5694, 4.185197], [4.5694, 4.2746, 3.786575], [-0.294775, 0.0, 5.978829], [3.242775, 2.948, 5.978829], [0.0, 0.0, 0.0], [2.948, 2.948, 0.0], [0.0, 0.0, 3.985886], [2.948, 2.948, 3.985886], [2.948, 0.0, 1.992943], [0.0, 2.948, 1.992943], [2.948, 0.0, 5.978829], [0.0, 2.948, 5.978829]]}, "structure_after_relaxing_A": {"symbols": ["O", "O", "O", "O", "O", "O", "O", "O", "O", "O", "O", "O", "Sc", "Sc", "Sc", "Sc", "La", "La", "La", "La"], "cell": [[5.896, 0.0, 0.0], [0.0, 5.896, 0.0], [0.0, 0.0, 7.927758]], "positions": [[1.208437, 1.754398, 7.518206], [4.156437, 1.193602, 0.409552], [1.739563, 4.702398, 7.518206], [4.687563, 4.141602, 0.409552], [0.601821, 0.216093, 1.98194], [2.346179, 3.164093, 1.98194], [1.208437, 1.754398, 4.373431], [4.156437, 1.193602, 3.554327], [1.739563, 4.702398, 4.373431], [4.687563, 4.141602, 3.554327], [5.294179, -0.216093, 5.945819], [3.549821, 2.731907, 5.945819], [0.0, -0.0, -0.0], [2.948, 2.948, -0.0], [0.0, -0.0, 3.963879], [2.948, 2.948, 3.963879], [2.987906, -0.257052, 1.98194], [-0.039906, 2.690948, 1.98194], [2.908094, 0.257052, 5.945819], [0.039906, 3.205052, 5.945819]]}}, {"material": "Ba₀.₅Pb₀.₅ZrO₃", "is_an_ordered_model_of_an_alloy": true, "strains_along_the_cell_vectors_in_the_plane_percent": [0.0, 0.0], "principal_strains_in_the_plane_percent": [0.0, 0.0], "strain_along_the_growth_percent": 0.57, "mean_bonds_A": {"Zr–O": 2.106}, "mean_B_O_B_angles_degrees": {"in the plane": 166.5, "across the plane": 163.1}, "electronic_permittivity_r2scan": 5.12, "share_of_exact_exchange": 0.195, "orbitals_of_the_edges_r2scan": {"valence": {"O 2p": 0.791, "Pb 6s": 0.2}, "conduction": {"O 2s": 0.007, "O 2p": 0.02, "Zr 4d": 0.905, "Pb 6p": 0.067}}, "gap_eV": {"r²SCAN": 3.491, "HSE06": 4.238, "dielectric-dependent hybrid": 4.523, "that hybrid with spin–orbit coupling": 4.388}, "structure_before_relaxing_A": {"symbols": ["O", "O", "O", "O", "O", "O", "O", "O", "O", "O", "O", "O", "Zr", "Zr", "Zr", "Zr", "Ba", "Pb", "Ba", "Pb"], "cell": [[5.896, 0.0, 0.0], [0.0, 5.896, 0.0], [0.0, 0.0, 8.339]], "positions": [[1.3266, 1.6214, -0.208455], [4.2746, 1.3266, 0.208455], [1.6214, 4.5694, -0.208455], [4.5694, 4.2746, 0.208455], [0.294828, 0.0, 2.08475], [2.653172, 2.948, 2.08475], [1.3266, 1.6214, 4.377955], [4.2746, 1.3266, 3.961045], [1.6214, 4.5694, 4.377955], [4.5694, 4.2746, 3.961045], [-0.294828, 0.0, 6.25425], [3.242828, 2.948, 6.25425], [0.0, 0.0, 0.0], [2.948, 2.948, 0.0], [0.0, 0.0, 4.1695], [2.948, 2.948, 4.1695], [2.948, 0.0, 2.08475], [0.0, 2.948, 2.08475], [2.948, 0.0, 6.25425], [0.0, 2.948, 6.25425]]}, "structure_after_relaxing_A": {"symbols": ["O", "O", "O", "O", "O", "O", "O", "O", "O", "O", "O", "O", "Zr", "Zr", "Zr", "Zr", "Ba", "Pb", "Ba", "Pb"], "cell": [[5.896, 0.0, 0.0], [0.0, 5.896, 0.0], [0.0, 0.0, 8.386213]], "positions": [[1.345693, 1.602285, 8.161794], [4.277226, 1.329272, -0.000574], [1.618774, 4.566728, 8.386787], [4.550307, 4.293715, 0.22442], [0.148348, 0.273035, 2.096553], [2.67568, 2.798966, 2.096553], [1.345693, 1.602285, 4.417526], [4.277226, 1.329272, 4.19368], [1.618774, 4.566728, 4.192533], [4.550307, 4.293715, 3.968687], [5.747652, -0.273035, 6.28966], [3.22032, 3.097034, 6.28966], [0.0, 0.0, 0.0], [2.948, 2.948, 0.0], [0.0, 0.0, 4.193107], [2.948, 2.948, 4.193107], [2.993153, -0.044964, 2.096553], [0.171545, 2.777278, 2.096553], [2.902847, 0.044964, 6.28966], [-0.171545, 3.118722, 6.28966]]}}], "superlattice": {"thicknesses_A": {"Ba₀.₅Pb₀.₅ZrO₃": 23.1, "LaScO₃": 25.8}, "atoms_held": [1, 3, 6, 8, 11, 14, 17, 20, 23, 26, 29, 31, 34, 36, 39, 42, 45, 48, 51, 53, 56, 59, 63, 66, 70, 73, 76, 79, 82, 85, 89, 92, 95, 98, 102, 105, 108, 111, 115, 118], "structure_before_relaxing_A": {"symbols": ["O", "O", "O", "O", "O", "O", "O", "O", "O", "O", "O", "O", "O", "O", "O", "O", "O", "O", "O", "O", "O", "O", "O", "O", "O", "O", "O", "O", "O", "O", "O", "O", "O", "Zr", "Zr", "Zr", "Zr", "Zr", "Zr", "Zr", "Zr", "Zr", "Zr", "Zr", "Ba", "Ba", "Ba", "Pb", "Pb", "Pb", "Ba", "Ba", "Pb", "Pb", "Pb", "O", "O", "O", "O", "O", "O", "O", "O", "O", "O", "O", "O", "O", "O", "O", "O", "O", "O", "O", "O", "O", "O", "O", "O", "O", "O", "O", "O", "O", "O", "O", "O", "O", "O", "O", "O", "O", "O", "O", "Sc", "Sc", "Sc", "Sc", "Sc", "Sc", "Sc", "Sc", "Sc", "Sc", "Sc", "Sc", "Sc", "La", "La", "La", "La", "La", "La", "La", "La", "La", "La", "La", "La", "La"], "cell": [[5.896, 0.0, 0.0], [0.0, 5.896, 0.0], [0.0, 0.0, 48.827299]], "positions": [[1.345693, 1.602285, 48.60288], [1.345693, 1.602285, 8.161794], [1.345693, 1.602285, 16.548007], [4.277226, 1.329272, 8.385639], [4.277226, 1.329272, 16.771852], [1.618774, 4.566728, 0.000574], [1.618774, 4.566728, 8.386787], [1.618774, 4.566728, 16.773], [4.550307, 4.293715, 8.610633], [4.550307, 4.293715, 16.996846], [0.148348, 0.273035, 2.096553], [0.148348, 0.273035, 10.482766], [0.148348, 0.273035, 18.868979], [2.67568, 2.798966, 2.096553], [2.67568, 2.798966, 10.482766], [2.67568, 2.798966, 18.868979], [1.345693, 1.602285, 4.417526], [1.345693, 1.602285, 12.803739], [1.345693, 1.602285, 21.189952], [4.277226, 1.329272, 4.19368], [4.277226, 1.329272, 12.579893], [4.277226, 1.329272, 20.966106], [1.618774, 4.566728, 4.192533], [1.618774, 4.566728, 12.578746], [1.618774, 4.566728, 20.964959], [4.550307, 4.293715, 3.968687], [4.550307, 4.293715, 12.3549], [4.550307, 4.293715, 20.741113], [5.747652, 5.622965, 6.28966], [5.747652, 5.622965, 14.675873], [3.22032, 3.097034, 6.28966], [3.22032, 3.097034, 14.675873], [3.22032, 3.097034, 23.062086], [-0.0, -0.0, -0.0], [-0.0, -0.0, 8.386213], [-0.0, -0.0, 16.772426], [2.948, 2.948, 8.386213], [2.948, 2.948, 16.772426], [-0.0, -0.0, 4.193107], [-0.0, -0.0, 12.57932], [-0.0, -0.0, 20.965533], [2.948, 2.948, 4.193107], [2.948, 2.948, 12.57932], [2.948, 2.948, 20.965533], [2.993153, 5.851036, 2.096553], [2.993153, 5.851036, 10.482766], [2.993153, 5.851036, 18.868979], [0.171545, 2.777278, 2.096553], [0.171545, 2.777278, 10.482766], [0.171545, 2.777278, 18.868979], [2.902847, 0.044964, 6.28966], [2.902847, 0.044964, 14.675873], [5.724455, 3.118722, 6.28966], [5.724455, 3.118722, 14.675873], [5.724455, 3.118722, 23.062086], [1.208437, 1.754398, 24.634473], [1.208437, 1.754398, 32.562231], [1.208437, 1.754398, 40.489989], [4.156437, 1.193602, 25.453577], [4.156437, 1.193602, 33.381335], [4.156437, 1.193602, 41.309093], [4.156437, 1.193602, 0.409552], [1.739563, 4.702398, 24.634473], [1.739563, 4.702398, 32.562231], [1.739563, 4.702398, 40.489989], [4.687563, 4.141602, 25.453577], [4.687563, 4.141602, 33.381335], [4.687563, 4.141602, 41.309093], [4.687563, 4.141602, 0.409552], [0.601821, 0.216093, 27.025965], [0.601821, 0.216093, 34.953723], [0.601821, 0.216093, 42.881481], [2.346179, 3.164093, 27.025965], [2.346179, 3.164093, 34.953723], [2.346179, 3.164093, 42.881481], [1.208437, 1.754398, 29.417456], [1.208437, 1.754398, 37.345214], [1.208437, 1.754398, 45.272972], [4.156437, 1.193602, 28.598352], [4.156437, 1.193602, 36.52611], [4.156437, 1.193602, 44.453868], [1.739563, 4.702398, 29.417456], [1.739563, 4.702398, 37.345214], [1.739563, 4.702398, 45.272972], [4.687563, 4.141602, 28.598352], [4.687563, 4.141602, 36.52611], [4.687563, 4.141602, 44.453868], [5.294179, 5.679907, 23.062086], [5.294179, 5.679907, 30.989844], [5.294179, 5.679907, 38.917602], [5.294179, 5.679907, 46.84536], [3.549821, 2.731907, 30.989844], [3.549821, 2.731907, 38.917602], [3.549821, 2.731907, 46.84536], [-0.0, -0.0, 25.044025], [-0.0, -0.0, 32.971783], [-0.0, -0.0, 40.899541], [2.948, 2.948, 25.044025], [2.948, 2.948, 32.971783], [2.948, 2.948, 40.899541], [2.948, 2.948, -0.0], [-0.0, -0.0, 29.007904], [-0.0, -0.0, 36.935662], [-0.0, -0.0, 44.86342], [2.948, 2.948, 29.007904], [2.948, 2.948, 36.935662], [2.948, 2.948, 44.86342], [2.987906, 5.638948, 27.025965], [2.987906, 5.638948, 34.953723], [2.987906, 5.638948, 42.881481], [5.856094, 2.690948, 27.025965], [5.856094, 2.690948, 34.953723], [5.856094, 2.690948, 42.881481], [2.908094, 0.257052, 23.062086], [2.908094, 0.257052, 30.989844], [2.908094, 0.257052, 38.917602], [2.908094, 0.257052, 46.84536], [0.039906, 3.205052, 30.989844], [0.039906, 3.205052, 38.917602], [0.039906, 3.205052, 46.84536]]}, "structure_after_relaxing_A": {"symbols": ["O", "O", "O", "O", "O", "O", "O", "O", "O", "O", "O", "O", "O", "O", "O", "O", "O", "O", "O", "O", "O", "O", "O", "O", "O", "O", "O", "O", "O", "O", "O", "O", "O", "Zr", "Zr", "Zr", "Zr", "Zr", "Zr", "Zr", "Zr", "Zr", "Zr", "Zr", "Ba", "Ba", "Ba", "Pb", "Pb", "Pb", "Ba", "Ba", "Pb", "Pb", "Pb", "O", "O", "O", "O", "O", "O", "O", "O", "O", "O", "O", "O", "O", "O", "O", "O", "O", "O", "O", "O", "O", "O", "O", "O", "O", "O", "O", "O", "O", "O", "O", "O", "O", "O", "O", "O", "O", "O", "O", "Sc", "Sc", "Sc", "Sc", "Sc", "Sc", "Sc", "Sc", "Sc", "Sc", "Sc", "Sc", "Sc", "La", "La", "La", "La", "La", "La", "La", "La", "La", "La", "La", "La", "La"], "cell": [[5.896, 0.0, 0.0], [0.0, 5.896, 0.0], [0.0, 0.0, 48.827299]], "positions": [[1.311557, 1.620213, 48.409297], [1.345693, 1.602285, 8.161794], [1.523995, 1.449795, 16.584345], [4.277226, 1.329272, 8.385639], [4.476986, 1.539631, 16.906541], [1.665584, 4.628477, -0.388119], [1.618774, 4.566728, 8.386787], [1.516915, 4.482379, 16.710168], [4.550307, 4.293715, 8.610633], [4.406299, 4.464778, 16.926675], [0.179875, -0.088676, 2.095305], [0.148348, 0.273035, 10.482766], [0.175267, 0.162875, 18.88557], [2.984471, 2.926643, 2.106879], [2.67568, 2.798966, 10.482766], [2.915807, 2.955666, 18.886346], [1.470504, 1.460606, 4.37849], [1.345693, 1.602285, 12.803739], [1.663299, 1.329637, 21.236787], [4.334516, 1.353469, 4.166666], [4.277226, 1.329272, 12.579893], [4.578028, 1.654704, 20.676907], [1.581332, 4.507295, 4.290548], [1.618774, 4.566728, 12.578746], [1.459204, 4.438405, 21.235356], [4.548419, 4.290357, 4.006481], [4.550307, 4.293715, 12.3549], [4.223902, 4.66384, 20.969365], [5.718248, 5.618328, 6.292336], [5.747652, 5.622965, 14.675873], [3.251475, 3.08722, 6.289827], [3.22032, 3.097034, 14.675873], [3.33971, 2.669156, 23.01426], [-0.02579, 0.067714, 0.032036], [0.0, 0.0, 8.386213], [-0.005743, -0.023618, 16.786376], [2.948, 2.948, 8.386213], [2.873194, 2.97791, 16.782004], [-0.005245, 0.042256, 4.197513], [0.0, 0.0, 12.57932], [-0.011887, -0.023974, 20.994518], [2.856159, 2.948787, 4.185028], [2.948, 2.948, 12.57932], [2.923305, 2.98517, 21.004304], [2.923054, 5.893942, 2.130872], [2.993153, 5.851036, 10.482766], [2.917865, 5.897792, 18.88135], [-0.388024, 3.124957, 2.137508], [0.171545, 2.777278, 10.482766], [-0.316103, 2.684489, 18.811742], [2.907932, 0.041911, 6.30096], [2.902847, 0.044964, 14.675873], [5.667936, 3.169624, 6.269841], [5.724455, 3.118722, 14.675873], [5.842346, 2.765636, 23.135263], [1.225043, 1.738167, 24.795467], [1.208437, 1.754398, 32.562231], [1.210679, 1.754563, 40.487685], [4.171277, 1.193753, 25.413413], [4.156437, 1.193602, 33.381335], [4.161653, 1.201115, 41.315173], [4.192248, 1.205173, 0.11793], [1.886312, 4.803613, 24.688638], [1.739563, 4.702398, 32.562231], [1.737614, 4.703359, 40.489581], [4.710256, 4.143592, 25.37532], [4.687563, 4.141602, 33.381335], [4.683621, 4.149282, 41.313635], [4.686246, 4.169553, 0.210995], [0.583514, 0.166082, 27.020663], [0.601821, 0.216093, 34.953723], [0.603178, 0.222727, 42.874932], [2.36314, 3.176662, 27.021837], [2.346179, 3.164093, 34.953723], [2.343002, 3.166112, 42.874994], [1.215491, 1.742981, 29.397113], [1.208437, 1.754398, 37.345214], [1.19126, 1.764355, 45.271765], [4.17079, 1.196401, 28.5807], [4.156437, 1.193602, 36.52611], [4.14122, 1.17857, 44.48257], [1.739667, 4.69123, 29.429177], [1.739563, 4.702398, 37.345214], [1.750013, 4.719154, 45.248492], [4.69438, 4.131746, 28.586853], [4.687563, 4.141602, 36.52611], [4.700118, 4.133273, 44.462482], [5.453471, 6.160375, 23.012108], [5.292291, 5.675274, 30.988404], [5.294179, 5.679907, 38.917602], [5.350284, 5.672875, 46.83205], [3.552212, 2.727209, 30.987609], [3.549821, 2.731907, 38.917602], [3.505233, 2.786689, 46.825749], [0.061742, -0.079545, 25.041466], [0.0, 0.0, 32.971783], [0.000806, 0.003781, 40.893504], [2.930985, 2.931682, 25.049447], [2.948, 2.948, 32.971783], [2.947241, 2.950366, 40.896111], [2.950343, 2.98286, 0.000643], [-0.001194, -0.019235, 29.003939], [0.0, 0.0, 36.935662], [0.017992, -0.00545, 44.842411], [2.957922, 2.950395, 29.001448], [2.948, 2.948, 36.935662], [2.930547, 2.955959, 44.859682], [2.995998, 5.645561, 26.996148], [2.987906, 5.638948, 34.953723], [2.99184, 5.639467, 42.879716], [5.8623, 2.647561, 27.002446], [5.856094, 2.690948, 34.953723], [5.854644, 2.695007, 42.879783], [2.994351, 0.160263, 23.058916], [2.906505, 0.253643, 30.983189], [2.908094, 0.257052, 38.917602], [2.927694, 0.264149, 46.835368], [0.045664, 3.197499, 30.977124], [0.039906, 3.205052, 38.917602], [0.002896, 3.193199, 46.85939]]}}, "run_times": ["r²SCAN relaxation of a strained layer in the DFT code, 4 runs (20 atoms): 39 to 204 s each on 16 vCPUs (AMD EPYC, Intel Xeon).", "r²SCAN bands and permittivity of a strained layer in the DFT code, 2 runs (20 atoms): 88 to 154 s each on 16 vCPUs (AMD EPYC, Intel Xeon).", "r²SCAN, HSE06, dielectric-dependent hybrid and spin–orbit levels of a strained layer in the DFT code, 2 runs (20 atoms): 118 to 283 s each on 16 vCPUs (AMD EPYC).", "r²SCAN relaxation of the superlattice (120 atoms): 755 s on 16 vCPUs (Intel Xeon)."]}